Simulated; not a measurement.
{"formula": "BiInO3", "space_group": "Pna2_1", "property": "Seebeck coefficient against doping and temperature", "of": {"carriers": "electrons"}, "method": {"name": "Boltzmann equation at a constant relaxation time, on HSE06's bands with spin–orbit coupling, as our own script fitted them to its levels and r²SCAN's", "program": "The DFT code and BoltzTraP2 26.3.1", "known_error": "In our only tests with gaps over 1 eV in r²SCAN, on three oxides and TiCoSb, whose gaps reach 2.2 eV, it fell short of all 14 measured coefficients, typically by a third. Our checks add no k-points between the lines that a note describes, so a value can occasionally be off by several times what they show, above all where many bands cross near an edge, as in a supercell."}, "notes": ["Each mass is that of one parabolic band with as many electrons and the same conductivity or Seebeck coefficient.", "The values without an axis are for grains of all orientations side by side.", "While one sign of carrier conducts, the coefficient depends on how the relaxation time changes with energy, and not on its length. The second set of values has scattering in proportion to the density of states, which in doped crystals missed measurements by more, nearly always falling short, and sometimes had the wrong sign.", "The highest power factor is sought among the dopings of 10¹⁷ to 10²¹ per cm³ that give the coefficient the carriers' own sign, and leave the Fermi level within 0.5 eV of the gap.", "Doping only moves the Fermi level in the static crystal's bands, which is crude at 10²¹ per cm³. Phonon drag and polarons are left out, and whether the crystal can be so doped or so heated isn't calculated.", "The remaining notes are on the crystal's structure and ground state.", "With spin–orbit coupling a gap in r²SCAN is usually too narrow, so it needn't be nearer the real one than the gap without."], "structure": {"cell": {"a": 5.965, "b": 5.624, "c": 8.436}, "sites": [["Bi", "4a", 0.062, 0.0049, 0], ["In", "4a", 0.0023, 0.5023, 0.2208], ["O", "4a", 0.0457, 0.611, 0.4619], ["O", "4a", 0.1671, 0.163, 0.2254], ["O", "4a", 0.2045, 0.197, 0.6427]], "relaxed_in": "r²SCAN", "starting_structure": "a calculated one from the Materials Project"}, "values": {"net_doping_per_cm3": [1e+18, 1e+19, 1e+20, 1e+21], "seebeck_coefficient_microvolt_per_K": {"300 K": [-648, -450, -259, -99], "600 K": [-736, -538, -341, -152], "900 K": [-776, -577, -379, -184]}, "seebeck_coefficient_with_scattering_by_density_of_states_microvolt_per_K": {"300 K": [-577, -379, -188, -55], "600 K": [-677, -479, -283, -110], "900 K": [-734, -536, -339, -154]}, "seebeck_coefficient_by_axis_microvolt_per_K": {"a": {"300 K": [null, null, null, -130], "600 K": [-768, -569, -373, -186], "900 K": [-808, -610, -412, -216]}, "b": {"300 K": [-646, -448, -255, -94], "600 K": [-730, -532, -335, -146], "900 K": [-769, -570, -372, -176]}, "c": {"300 K": [-648, -450, -261, -95], "600 K": [-733, -535, -338, -147], "900 K": [-772, -573, -375, -180]}}, "conductivity_over_relaxation_time_1e18_per_ohm_m_s": {"300 K": [0.015, 0.15, 1.4, 12], "600 K": [0.011, 0.11, 1.1, 9.9], "900 K": [0.0092, 0.092, 0.91, 8.2]}, "conductivity_over_relaxation_time_by_axis_1e18_per_ohm_m_s": {"a": {"300 K": [null, null, null, 4.4], "600 K": [0.0045, 0.045, 0.44, 4.3], "900 K": [0.0042, 0.042, 0.42, 4.1]}, "b": {"300 K": [0.023, 0.23, 2.2, 18], "600 K": [0.017, 0.17, 1.7, 14], "900 K": [0.013, 0.13, 1.3, 11]}, "c": {"300 K": [0.017, 0.17, 1.7, 14], "600 K": [0.013, 0.13, 1.3, 11], "900 K": [0.01, 0.1, 1.0, 9.0]}}, "fermi_level_above_the_conduction_band_bottom_eV": {"300 K": [-0.13, -0.07, 0.0, 0.09], "600 K": [-0.32, -0.2, -0.08, 0.06], "900 K": [-0.54, -0.36, -0.18, 0.02]}, "conductivity_mass_in_electron_masses": {"300 K": [1.9, 1.9, 1.9, 2.3], "600 K": [2.5, 2.5, 2.5, 2.9], "900 K": [3.1, 3.1, 3.1, 3.4]}, "seebeck_mass_in_electron_masses": {"300 K": [3.3, 3.3, 3.4, 3.5], "600 K": [3.3, 3.3, 3.3, 3.1], "900 K": [3.0, 3.0, 3.0, 2.8]}, "highest_power_factor_over_relaxation_time_1e10_W_per_m_K2_s": {"300 K": 14, "600 K": 23, "900 K": 28}, "doping_at_that_power_factor_per_cm3": {"300 K": 5e+20, "600 K": 7e+20, "900 K": 1e+21}, "seebeck_coefficient_at_that_power_factor_microvolt_per_K": {"300 K": -146, "600 K": -176, "900 K": -187}, "gap_of_these_bands_eV": 3.75}, "ground_state": {"method": "r²SCAN", "program": "dft", "energy_above_hull_meV_per_atom": 29, "magnetic_order": "none"}, "notes_on_the_results": {"notes": ["The bands are r²SCAN's, corrected by a fit to HSE06's own levels at 38 k-points. Near the edges the fit misses a point that is left out of it by about 3 meV, on average.", "The bands have a gap of 3.75 eV, against a gap of 3.06 eV in r²SCAN with spin–orbit coupling.", "Within 0.3 eV of their bottom, the conduction bands have minima at a point near k = (0.47, 0.47, 0.35) (2 valleys), at the zone-boundary point k = (0.5, 0.5, 0.5) (one valley, with one spin, 0.05 eV higher), at a point near k = (0.28, 0, 0) (2 valleys, with one spin, 0.10 eV higher), at Γ (one valley, 0.14 eV higher) and further off at other points. Here k is in the reciprocal axes of the conventional cell. Valleys with a barrier of under 15 meV between them count as one. Where the coupling parts the spins, a valley that is named for a point may lie beside it. Where two bands cross, the interpolation can make the crossing look like a valley.", "The sums count the calculated bands' states within 1.2 eV of the band edges, with BoltzTraP2's limit on the Fermi function's argument (fd._FD_XMAX) set to 60. For the second set, our script finds the mean squared velocity at each energy in bins of 0.005 meV, on up to eight randomly shifted k-meshes.", "BoltzTraP2 interpolated the bands from 558 k-points that symmetry leaves distinct, and misses further points near the edges by about 1 meV. The crystal's lattice planes lie up to 8.4 Å apart, so each k-point near a band edge was put on a line of 12 across the zone, at right angles to those planes. As a check, the sums were repeated with lines of half as many, and with a Fourier series that is smoother from one line to the next, each time with other random shifts. That changes the given tables of Seebeck coefficients and conductivities by 4% or less, with a coefficient's size taken as at least 86 μV/K and at most 500. Any that it changes by over 5%, or doesn't give, is null, as is an axis's coefficient wherever its conductivity is. So is any mass or power factor that rests on one, or itself changes by over 10%, or whose best doping isn't settled.", "The remaining notes are on the crystal's structure and ground state.", "Without spin–orbit coupling, a wide gap in r²SCAN of an oxide of Bi is typically within about 10% of the measured edge of absorption."]}, "run_times": {"this_property": ["r²SCAN+SOC single point with band energies, 12 runs (20 atoms, 36 k-points): from 27 s (bands at 10 k-points) to 3.9 min (bands at 75 k-points) on 16 vCPUs, summing to 18 min.", "Gaussian-process model of a hybrid's correction to the bands, 3 runs: 2 to 3 s each on 4 vCPUs (AMD EPYC), summing to 8 s.", "HSE06+SOC single point with band energies, 4 runs (20 atoms, 18 k-points, light settings): from 2.3 min (bands at 6 k-points) to 2.9 min (bands at 9 k-points) on 32 vCPUs (AMD EPYC), summing to 10 min.", "BoltzTraP2, band interpolation and Boltzmann transport, 3 runs (20 atoms, 22 bands): from 37 s (558 irreducible k-points) to 39 s (341 irreducible k-points) on 4 vCPUs (AMD EPYC), summing to 1.9 min.", "BoltzTraP2, band interpolation and search for valleys (20 atoms, 22 bands, 262 irreducible k-points): 5 s on 4 vCPUs (AMD EPYC).", "Together these used 11 vCPU-hours."]}}